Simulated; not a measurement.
{"step": "Ti(N(CH3)2)2(NH3)* → Ti(N(CH3)2)2(NH2)* + H*", "face": "TiN(100)", "about": "Part of a network of reactions for the thermal atomic layer deposition of TiN on itself. The slab was cut from the crystal at rev-vdW-DF2's lattice (a = 4.230 Å), and is 6.4 Å thick, with its lowest 50% of atoms held and N and Ti outermost. In rev-vdW-DF2 it had the lowest surface energy of 6 endings with the film's own formula, of 6 low-index faces that aren't polar, each in its smallest cell. In rev-vdW-DF2's tests of this slab with Cl, CO and an adatom, a finer k-mesh than the energies' moved an energy of adsorption by up to 0.03 eV (1.4%), a wider cell (where the site was the same) by 0.010 eV (0.5%), and more held layers by 0.12 eV (6.2%), where the percentages are of those energies' mean size. Its low work function can bring the program's warning of density in the vacuum, but 7.5 Å more vacuum moved the energies of NH₃, NH₂ and Br by under 0.001 eV (0.1% of their binding). Vibrations are taken on a rigid slab, so by the reduced mass the stretch of a bond to one of its N, other than H's, can be a quarter or more too low.", "method": "Plane-wave PAW DFT in our DFT code. rev-vdW-DF2 made the structures and vibrations, from starts that learned potentials proposed, and r²SCAN+rVV10, optB88-vdW and RPBE are single points on those structures. optB88-vdW is close kin to rev-vdW-DF2, so their agreement shows little, and RPBE has no dispersion, so it binds large fragments too weakly. A star marks what is adsorbed. Each fragment is alone in its cell on a clean face, where a film that grows is crowded and rough. Energies are electronic, with no zero-point energy unless they say so. The slab is Ti48N48, with its lowest 48 atoms held, in a cell of 1.07 nm² by 25 Å, with a dipole correction. Its k-mesh is 2×2 shifted for structures and 3×3 for energies, which are extrapolated from a Gaussian smearing of 0.2 eV. Each energy had a search for lower electronic states. rev-vdW-DF2's also tested for a magnet, and the other methods have spin only where it found one. Wavenumbers are with the slab held still, so by the reduced mass the stretch of a bond to one of its atoms is too low, by up to about half where that atom is much the lighter. Reactants and products are each at their lowest found, and apart, from runs that aren't among those timed here. Atoms count as bonded within 1.22 times the sum of their covalent radii plus 0.1 Å, and hollows of different stacking aren't told apart.", "search": "The learned potential PET-MAD began 18 scans and 40 guesses with the bonds half made, and refined the lowest, which it also tried at 24 other places. Another learned potential climbed from 32 copies of the lowest tops. DFT tried 2 of the lowest paths, and a lower one may exist. Moves between sites and conformers are taken to be faster than the step. One calculator jumped between all these structures, which is the likely cause of any warning on its trajectory's energy.", "known_errors": ["Against 15 barriers of small molecules on Ru, Rh, Ir and NiAl, derived from measurements (three are those of functionals that match molecular beams, one of them RPBE), the mean absolute error was 0.41 eV (46% of the mean size) in rev-vdW-DF2, 0.50 (55%) in r²SCAN+rVV10, 0.35 (39%) in optB88-vdW and 0.16 (18%) in RPBE. On average rev-vdW-DF2 put the 7 from the gas 0.56 eV (77%) too low, the 5 splittings on the surface 0.29 eV (31%) too low and the 3 recombinations 0.28 eV (22%) too high. In rev-vdW-DF2, 29 differences between them of over 0.2 eV (0.87 on average) were 58% off, and 86% had the right sign. So rev-vdW-DF2 missed our pass mark (0.2 eV and 25%, with differences under 50% off and 85% right in sign). RPBE met it. Trends between faces are barely tested. No measured case had a halogen, a precursor or a large ligand, or was on Mo or a silicide.", "In all 26 whole reactions that were checked against tabulated enthalpies (of metal halides, carbonyls and RuO₄), all four methods put the way from the gaseous precursor to the film too far uphill, by a mean 1.6 to 1.9 eV a molecule (47% to 57% of the mean size). Their spread doesn't show this error, and how it's shared among the steps is unknown.", "A random 162 steps were searched again on PET-MAD alone, about three times as hard and from another seed. In rev-vdW-DF2 its top was over 0.1 eV lower (about 14% of a typical barrier) in 24, and that much higher in 11. Only 10 of the lower ones were converged saddles that lead to the products, and those were at most 0.5 eV lower.", "As a test of the program alone, VASP made r²SCAN+rVV10 single points on the same structures for 1099 steps of smaller fragments without spin. Its barriers differed from our DFT code's by a mean 0.004 eV (0.6% of their mean size), and by at most 0.03."], "outcome": "The top is a saddle that was converged on DFT's forces, with a negative curvature along its mode. DFT relaxations from its two sides gave the structures before and after it. Those could stop at 0.05 eV/Å, so either may be a shelf and no true minimum.", "top_above_the_reactants_eV": {"rev-vdW-DF2": 0.44, "r²SCAN+rVV10": 0.45, "optB88-vdW": 0.44, "RPBE": 0.46, "range": "0.02 eV, 4% of their mean size (0.01 eV without RPBE)"}, "reaction_energy_eV": {"rev-vdW-DF2": -0.28, "r²SCAN+rVV10": -0.39, "optB88-vdW": -0.36, "RPBE": -0.21, "range": "0.18 eV, 58% of their mean size (0.11 eV without RPBE)", "signs": "agree"}, "rates": {"about": "By transition-state theory, at kT/h over the highest in free energy of the top and the two sides, with no tunnelling, diffusion or count of equivalent paths. Where two fragments meet, a constant is per site, and is to be multiplied by both coverages. The adsorbate's atoms vibrate harmonically on a rigid slab, with imaginary modes and those under 50 cm⁻¹ raised to that, which understates the entropy of what is loosely bound.", "°C": [200, 300, 400], "forward": {"rev-vdW-DF2_zero_point_change_to_the_top_eV": -0.16, "rev-vdW-DF2_prefactor_over_the_top_at_300_°C_per_s": "1.8e+12", "log10_rate_constant_per_s": {"rev-vdW-DF2": [9.2, 9.8, 10.2], "r²SCAN+rVV10": [9.1, 9.7, 10.1], "optB88-vdW": [9.2, 9.7, 10.1], "RPBE": [9.0, 9.6, 10.0], "range": [0.2, 0.2, 0.2], "range_without_RPBE": [0.1, 0.1, 0.1]}}, "backward": {"rev-vdW-DF2_zero_point_change_to_the_top_eV": 0.04, "rev-vdW-DF2_prefactor_over_the_top_at_300_°C_per_s": "2.3e+12", "log10_rate_constant_per_s": {"rev-vdW-DF2": [4.2, 5.6, 6.6], "r²SCAN+rVV10": [3.0, 4.6, 5.8], "optB88-vdW": [3.3, 4.9, 6.0], "RPBE": [4.8, 6.1, 7.1], "range": [1.8, 1.5, 1.3], "range_without_RPBE": [1.2, 1.0, 0.8]}}}, "in_rev-vdW-DF2": {"apart": {"Ti(N(CH3)2)2(NH3)*": "Ti to 1 N and 4 Ti; N to 1 Ti (×2)", "Ti(N(CH3)2)2(NH2)*": "Ti to 1 N and 4 Ti; N to 1 Ti (×3)", "H*": "H to 1 Ti"}, "along_the_path": {"before": {"eV_against_the_top_on_the_structures_mesh": -0.42, "parting_N20–H21_Å": 1.03, "bonded": "Ti to 1 N and 4 Ti; N to 1 Ti (×2)"}, "top": {"eV_against_the_top_on_the_structures_mesh": 0.0, "parting_N20–H21_Å": 1.35, "bonded": "Ti to 1 N and 4 Ti; N to 1 Ti (×2)"}, "after": {"eV_against_the_top_on_the_structures_mesh": -2.04, "parting_N20–H21_Å": 3.96, "bonded": "Ti to 1 N and 4 Ti; N to 1 Ti (×3); H to 1 Ti"}}, "at_the_top": {"bonds_to_the_slab_Å": {"Ti1–N(s)": [1.99], "Ti1–Ti(s)": [2.72, 2.97, 2.98, 3.38], "N6–Ti(s)": [2.27], "N15–Ti(s)": [2.27]}, "own_bonds_Å": {"Ti1–N6": 2.09, "C2–N6": 1.46, "N6–C7": 1.47, "Ti1–N15": 2.1, "C11–N15": 1.46, "N15–C16": 1.47, "Ti1–N20": 2.09, "Ti1–H21": 1.85, "N20–H21": 1.35}, "bader_charge_e": -0.14, "bader_charges_e": {"Ti1": 1.54, "C2": 0.32, "N6": -1.16, "C7": 0.3, "C11": 0.32, "N15": -1.16, "C16": 0.3, "N20": -1.09}, "work_function_eV": {"clean": 3.17, "with_it": 2.83}, "d_band_centre_of_the_bonded_atoms_when_clean_eV": 0.79, "largest_move_of_a_slab_atom_Å": 0.15, "wavenumbers_cm-1": "1140i 73 74 90 92 131 141 172 187 191 211 223 236 238 249 268 280 313 314 333 359 404 414 477 492 496 519 748 902 910 1025 1025 1060 1061 1103 1105 1109 1113 1129 1199 1200 1366 1367 1393 1395 1405 1407 1429 1432 1438 1441 1452 1453 1482 1567 2809 2810 2843 2845 2874 2877 2882 2884 2971 2974 2977 2979 3391 3484", "structure_Å": "Ti1 0.00 0.00 1.98; C2 1.27 2.56 2.93; H3 2.17 2.05 2.55; H4 1.21 2.40 4.02; H5 1.42 3.65 2.76; N6 0.06 2.07 2.25; C7 -1.09 2.74 2.86; H8 -2.03 2.35 2.42; H9 -1.06 3.83 2.68; H10 -1.12 2.59 3.96; C11 2.15 -1.89 2.93; H12 2.04 -1.77 4.02; H13 2.70 -2.85 2.76; H14 2.79 -1.08 2.55; N15 0.85 -1.89 2.25; C16 0.03 -2.94 2.86; H17 -0.05 -2.81 3.96; H18 -0.98 -2.94 2.42; H19 0.48 -3.94 2.68; N20 -1.35 -0.27 3.55; H21 -1.79 -0.35 2.28; H22 -1.64 -1.17 3.94; H23 -1.96 0.46 3.94; Ti(s) 0.03 2.21 -0.01; Ti(s) 2.58 0.52 -0.14; Ti(s) -1.75 -0.35 -0.08; Ti(s) 0.87 -2.03 -0.01; N(s) 0.42 0.09 0.04"}}, "run_times": ["a search for a fragment's poses with the learned potential PET-MAD (119 atoms): 706 s on 16 vCPUs (AMD EPYC).", "a search for a step's saddles with the learned potential PET-MAD (119 atoms): 1,904 s on 16 vCPUs (AMD EPYC).", "rev-vdW-DF2 search for a saddle and its ends in our DFT code, with the learned potential PET-MAD choosing the steps (119 atoms): 844 s on 16 vCPUs (AMD EPYC).", "rev-vdW-DF2 relaxation of a slab in our DFT code (96 atoms): 72 s on 16 vCPUs (Intel Xeon).", "rev-vdW-DF2 single point on a slab in our DFT code, with a search for lower electronic states, 3 runs (96 to 119 atoms): 53 to 339 s each on 16 vCPUs (AMD EPYC, Intel Xeon).", "r²SCAN+rVV10 single point on a slab in our DFT code, with a search for lower electronic states, 2 runs (96 to 119 atoms): 141 to 167 s each on 16 vCPUs (AMD EPYC).", "optB88-vdW single point on a slab in our DFT code, with a search for lower electronic states, 2 runs (96 to 119 atoms): 53 to 69 s each on 16 vCPUs (AMD EPYC).", "RPBE single point on a slab in our DFT code, with a search for lower electronic states, 2 runs (96 to 119 atoms): 104 to 125 s each on 16 vCPUs (Intel Xeon).", "searches for saddles and their ends with a learned potential, and not DFT (119 atoms): 8 s on one shared H100.", "rev-vdW-DF2 force constants of an adsorbate by finite differences in our DFT code, 4 runs (119 atoms): 540 to 1,829 s each on 16 vCPUs (AMD EPYC, Intel Xeon)."]}